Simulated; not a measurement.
{"formula": "Nb2Cr3Ga", "space_group": "R-3m", "property": "plasma frequency and Fermi velocity", "method": {"name": "r²SCAN", "program": "The DFT code and BoltzTraP2 26.3.1", "known_error": "In our tests on 28 metals, its plasma frequencies missed the measured ones by 13% in the median and were mostly too high, most of all in the magnets Fe and FeSn, at 1.7 and 2.6 times the measured."}, "notes": ["BoltzTraP2 interpolated the bands from 288 irreducible k-points. The sums over the Fermi surface are at 300 K, without spin–orbit coupling. The plasma frequency is Drude's, unscreened. All electrons are taken to have one mean free path λ, which isn't calculated. Correlations that make electrons heavier are left out.", "The remaining notes are on the crystal's structure and ground state.", "r²SCAN puts the magnetic metals Cr, Fe and Co too low in energy beside many of their compounds, so one that has been made can seem unstable, most of all where that element is among its competing phases."], "values": {"plasma_frequency_eV": 4.14, "rms_fermi_velocity_1e5_m_per_s": 3.96, "resistivity_times_mean_free_path_1e-16_ohm_m2": 11.8, "lowest_plasma_frequency_eV": 3.93, "highest_plasma_frequency_eV": 4.24, "resistivity_times_mean_free_path_along_best_axis_1e-16_ohm_m2": 11.0, "resistivity_times_mean_free_path_along_worst_axis_1e-16_ohm_m2": 13.7}, "structure": {"cell": {"a": 4.81, "c": 12.59}, "sites": [["Nb", "6c", 0, 0, 0.3777], ["Cr", "9d", 0.5, 0, 0.5], ["Ga", "3a", 0, 0, 0]], "relaxed_in": "r²SCAN", "starting_structure": "a calculated one from the Alexandria database"}, "ground_state": {"method": "r²SCAN", "program": "dft", "energy_above_hull_meV_per_atom": 149, "magnetic_order": "none"}, "notes_on_the_results": {"notes": ["The plasma frequency is 4.24 eV in the ab plane and 3.93 along c, with a root mean square of 4.14. On their own k-mesh, these sums have 0.59 states per eV and atom at the Fermi level.", "The resistivity times λ is 11.0 × 10⁻¹⁶ Ω m² in the ab plane and 13.7 along c, with a harmonic mean of 11.8."]}, "run_times": {"this_property": ["r²SCAN single point with band energies, 3 runs (6 atoms, 8×8×8 k-mesh): from 13 s (bands at 111 k-points) to 18 s (bands at 320 k-points) on 4 vCPUs (AMD EPYC), summing to 46 s.", "BoltzTraP2, band interpolation and Boltzmann transport, 2 runs (6 atoms, 5 bands): 3 s (111 irreducible k-points) and 3 s (288 irreducible k-points) on 4 vCPUs (AMD EPYC).", "Together these used 3.5 vCPU-minutes."]}}